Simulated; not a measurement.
{"material": "amorphous SiO₂/largely crystalline HfO₂ with an oxide layer of Ac, at 10.9×10¹⁴ cations/cm²", "family": "thinner and thicker dipole layers between amorphous silica and largely crystalline hafnia", "design": {"dopant": "Ac", "codopant": null, "share": 50, "cations": 12}, "added_cations_1e14_per_cm2": {"Ac": 10.88}, "method": "Learned potentials made this structure. NEP89 quenched the two films, and PET-MAD relaxed them, and then, with every mass set to 25 u, melted the middle of the stack at 5000 K, held it at 3200 K for 4.5 ps, cooled it to 1400 K in 9 ps and then to 100 K, and relaxed it. r²SCAN at 500 eV (PAW, Γ point, dipole correction) then relaxed it for up to 12 steps, towards 0.12 eV/Å. Atoms tagged 0 stayed where the potentials put them, and those tagged 2 moved as one body. The undoped stacks' and crystalline oxides' values were calculated beforehand in the DFT code, with the same PAW files. A threshold shift is the vacuum step of a blank, which is the same stack with a layer of HfO₂, less this stack's. The blank's layer has as many cations as this one. What HSE06 adds to the blank is taken from a blank with eight. No cell was tested for whether bonds still join the silica to the hafnia.", "check_against_measurements": "At this dose the method failed its check. With La, Al and Y, mean shifts from the blank were 0.37 V off, where predicting no shift gives 0.29, though the three came out in the measured order. From the stack with no layer, which wasn't the check's zero, they were 0.20 V off. The measured values were interpolated or scaled from other doses, and the other elements and quantities are unchecked at this one. No measured shift was compared for Ac.", "limits": "There is no silicon channel, gate metal or fixed charge, and the layer was put at the interface by hand. The potentials have no explicit long-range electrostatics. PET-MAD's energies favour large dipoles more than r²SCAN's do, so it probably exaggerates differences between layers. The slab's free faces can set its gap. The melt's height is fixed by an assumed volume for each oxide, which the added thickness mostly repeats.", "note": "This is one small glass. Its step scatters from glass to glass by 0.6 to 1.2 V, depending on the layer, so only the mean of many is a prediction. A state's shares are as the DFT code divides it among the atoms, and another division would give other shares.", "zero_of_the_shifts": "The blank only adds HfO₂ to HfO₂, which should shift nothing, yet its vacuum step lies 0.41 ± 0.05 V from that of the stack with no layer, for an unknown cause. So the zero of these shifts is unsure by about that much, and those from the blank were mostly more negative than the measured ones.", "threshold_shift_of_all_cells_V": {"mean": -0.761, "standard_error": 0.081, "cells": 127, "mean_from_the_stack_with_no_layer": -0.349}, "r2SCAN": {"vacuum_step_hafnia_less_silica_eV": -1.446, "slab_gap_eV": 3.949, "highest_filled_state_shares": {"Si": 0.0, "O": 0.88, "Hf": 0.01, "Ac": 0.11}, "lowest_empty_state_shares": {"Si": 0.01, "O": 0.56, "Hf": 0.28, "Ac": 0.15}, "threshold_shift_V": -0.782, "largest_force_left_eV_per_angstrom": 0.087, "dopants": {"Ac": {"effective_coordination_number": 5.86, "oxygen_bond_angstrom": 2.541, "share_of_its_oxygens_on_Si": 0.44, "share_of_its_oxygens_on_Hf": 0.46}}, "Si_O_Si_bridges": 41, "oxygens_on_one_Si": 14, "O_O_bonds": 0}, "structure_from_the_learned_potentials": {"cell_angstrom": [10.5, 10.5, 32.0], "elements": "Si O O O O O O Si O Si O O Si O Si Si O O O O O O O Si O Si Si Si O Si O O Si O Si O O O Si Si O O O O O O Si Si O O O O O O Si Si O O O O O Si Si O O O O Si O Si O Si O Hf Hf O Hf Hf Hf O O Hf Hf O O Hf Hf O Hf O O O O O O O Hf O Hf Hf O O O Hf O O O O O O Hf O O Hf O O O Hf O O O Hf O O O Hf O Hf O O O O O O O Hf Hf O Hf Hf O O O O Ac Ac O O Ac O O Ac O Ac O O O O Ac O O Ac O O Ac Ac Ac Ac O O O O Ac O", "tags": "000101010101000101100110101010011100000101101001111000110010110010111110122221212221221211212122211112212211221111111222222112211121212112212111111111111111111111111111111111", "positions_angstrom": [[4.192, 7.309, 6.421], [10.113, 2.678, 7.097], [5.676, 0.878, 5.299], [6.392, 4.57, 14.478], [7.445, 2.252, 6.804], [3.696, 9.642, 14.955], [2.158, 2.069, 6.575], [3.891, 9.404, 11.237], [2.629, 6.923, 6.193], [4.284, 2.071, 11.813], [1.363, 6.406, 8.521], [3.466, 2.916, 10.653], [7.486, 5.762, 8.755], [6.693, 7.176, 8.642], [5.198, 10.013, 6.118], [7.358, 2.02, 12.093], [8.448, 8.192, 6.554], [7.65, 5.122, 10.208], [0.788, 10.115, 12.854], [10.499, 6.681, 6.154], [5.989, 3.708, 5.431], [3.384, 5.051, 12.699], [2.275, 9.421, 10.833], [3.377, 1.341, 7.371], [10.053, 9.094, 14.949], [1.363, 6.176, 6.894], [0.476, 8.715, 13.687], [5.959, 2.256, 6.181], [8.491, 5.504, 12.453], [1.162, 3.162, 7.257], [6.44, 9.789, 7.139], [8.448, 3.086, 11.607], [1.01, 10.405, 11.265], [7.751, 0.638, 11.28], [8.837, 1.728, 7.401], [5.156, 6.067, 6.061], [8.263, 9.516, 8.957], [6.666, 4.734, 7.801], [5.213, 7.354, 9.259], [2.705, 3.92, 13.632], [4.788, 8.552, 5.515], [8.382, 3.239, 15.804], [4.714, 6.203, 10.271], [4.737, 2.256, 7.281], [5.838, 2.516, 11.729], [1.644, 3.34, 8.812], [6.424, 5.077, 6.207], [8.873, 4.584, 11.169], [10.354, 4.786, 10.708], [7.356, 1.996, 13.754], [3.561, 2.48, 13.221], [8.926, 6.031, 8.072], [8.643, 1.626, 9.009], [3.774, 10.405, 6.787], [6.936, 3.126, 15.004], [9.002, 6.742, 13.34], [4.245, 7.67, 8.018], [7.83, 5.786, 5.706], [4.939, 8.772, 10.177], [1.404, 4.589, 6.57], [6.531, 4.902, 18.436], [8.672, 0.26, 9.94], [8.938, 6.659, 6.561], [8.978, 0.225, 6.789], [5.739, 2.547, 15.945], [2.813, 1.052, 8.868], [1.887, 7.962, 14.014], [2.256, 2.196, 9.831], [4.222, 0.461, 11.621], [3.505, 8.277, 14.164], [7.604, 7.483, 13.708], [8.029, 9.513, 7.347], [4.498, 9.568, 23.007], [9.554, 1.515, 26.275], [4.306, 9.349, 25.174], [0.807, 7.91, 26.698], [6.055, 1.514, 26.275], [2.501, 3.128, 22.388], [9.554, 6.765, 26.273], [2.623, 8.237, 21.581], [2.556, 8.232, 24.881], [7.804, 9.352, 25.177], [2.555, 6.761, 26.271], [4.161, 4.098, 23.142], [0.802, 5.469, 26.64], [0.805, 4.098, 25.172], [9.726, 5.006, 22.317], [7.8, 5.471, 26.647], [2.59, 10.315, 22.393], [5.965, 3.191, 21.504], [7.806, 2.664, 26.701], [7.87, 7.576, 18.575], [6.055, 2.984, 24.885], [2.289, 2.817, 20.392], [7.806, 7.913, 26.701], [4.304, 7.91, 26.699], [7.804, 4.101, 25.175], [7.934, 9.803, 16.945], [5.785, 8.194, 22.262], [5.987, 1.382, 22.617], [0.919, 1.547, 16.342], [2.555, 2.982, 24.88], [4.303, 2.66, 26.699], [6.29, 6.708, 19.287], [7.8, 0.222, 26.649], [9.543, 0.262, 24.69], [4.766, 7.055, 18.056], [7.797, 1.68, 23.179], [0.807, 2.66, 26.699], [2.55, 0.257, 24.689], [2.445, 6.625, 22.676], [0.309, 6.804, 22.623], [4.573, 6.695, 22.773], [10.178, 7.148, 19.075], [0.808, 4.09, 23.112], [3.484, 4.076, 18.333], [0.848, 9.43, 23.119], [0.806, 9.348, 25.173], [9.554, 8.236, 24.886], [6.05, 0.261, 24.689], [0.802, 0.219, 26.642], [4.305, 4.099, 25.172], [2.552, 5.507, 24.688], [2.467, 5.168, 21.354], [9.507, 10.497, 21.474], [6.055, 6.762, 26.274], [6.049, 5.51, 24.687], [1.923, 4.618, 19.384], [9.695, 6.05, 17.467], [1.275, 1.492, 22.611], [4.305, 0.219, 26.645], [9.523, 3.068, 21.386], [6.056, 8.235, 24.886], [9.19, 7.999, 20.667], [9.543, 5.511, 24.688], [5.943, 4.92, 22.545], [9.684, 1.541, 22.673], [9.555, 2.986, 24.886], [2.555, 1.512, 26.272], [9.646, 8.591, 22.433], [4.305, 5.468, 26.644], [3.881, 1.573, 22.348], [6.632, 6.288, 21.261], [7.665, 8.802, 22.97], [0.943, 1.103, 18.854], [3.317, 1.308, 15.703], [9.056, 1.44, 18.445], [4.382, 7.007, 14.67], [0.246, 4.349, 15.813], [5.515, 8.451, 20.311], [6.214, 0.563, 20.857], [9.196, 0.809, 15.816], [3.361, 0.662, 17.944], [8.627, 3.739, 19.088], [10.143, 7.716, 12.654], [1.65, 6.584, 18.962], [1.375, 1.472, 10.973], [7.876, 4.577, 23.049], [1.968, 5.72, 10.538], [2.706, 0.106, 20.429], [4.04, 8.426, 12.558], [5.648, 6.092, 12.678], [9.951, 5.439, 20.337], [9.673, 6.174, 14.689], [3.115, 8.556, 19.173], [8.005, 9.972, 19.456], [4.448, 1.943, 19.652], [4.744, 5.112, 16.54], [0.313, 9.064, 18.655], [1.12, 3.796, 13.548], [0.522, 3.658, 18.326], [2.975, 3.999, 15.257], [8.238, 7.624, 16.146], [10.12, 10.227, 10.478]]}, "structure_after_r2SCAN": {"cell_angstrom": [10.5, 10.5, 32.0], "elements": "Si O O O O O O Si O Si O O Si O Si Si O O O O O O O Si O Si Si Si O Si O O Si O Si O O O Si Si O O O O O O Si Si O O O O O O Si Si O O O O O Si Si O O O O Si O Si O Si O Hf Hf O Hf Hf Hf O O Hf Hf O O Hf Hf O Hf O O O O O O O Hf O Hf Hf O O O Hf O O O O O O Hf O O Hf O O O Hf O O O Hf O O O Hf O Hf O O O O O O O Hf Hf O Hf Hf O O O O Ac Ac O O Ac O O Ac O Ac O O O O Ac O O Ac O O Ac Ac Ac Ac O O O O Ac O", "tags": "000101010101000101100110101010011100000101101001111000110010110010111110122221212221221211212122211112212211221111111222222112211121212112212111111111111111111111111111111111", "positions_angstrom": [[4.192, 7.309, 6.421], [10.113, 2.678, 7.097], [5.676, 0.878, 5.299], [6.659, 4.593, 14.325], [7.445, 2.252, 6.804], [3.898, 9.66, 14.898], [2.158, 2.069, 6.575], [4.0, 9.452, 11.16], [2.629, 6.923, 6.193], [4.418, 2.113, 11.693], [1.363, 6.406, 8.521], [3.575, 2.935, 10.544], [7.486, 5.762, 8.755], [6.693, 7.176, 8.642], [5.198, 10.013, 6.118], [7.472, 2.003, 12.042], [8.448, 8.192, 6.554], [7.656, 5.105, 10.203], [0.921, 10.095, 12.77], [10.499, 6.681, 6.154], [5.989, 3.708, 5.431], [3.758, 5.098, 12.56], [2.386, 9.441, 10.746], [3.377, 1.341, 7.371], [10.261, 9.034, 14.834], [1.363, 6.176, 6.894], [0.698, 8.672, 13.59], [5.959, 2.256, 6.181], [8.722, 5.506, 12.336], [1.162, 3.162, 7.257], [6.44, 9.789, 7.139], [8.57, 3.056, 11.552], [1.121, 10.418, 11.193], [7.869, 0.594, 11.285], [8.837, 1.728, 7.401], [5.156, 6.067, 6.061], [8.263, 9.516, 8.957], [6.666, 4.734, 7.801], [5.213, 7.354, 9.259], [2.975, 4.044, 13.471], [4.788, 8.552, 5.515], [8.672, 3.266, 15.62], [4.732, 6.213, 10.247], [4.737, 2.256, 7.281], [5.978, 2.525, 11.62], [1.644, 3.34, 8.812], [6.424, 5.077, 6.207], [8.966, 4.541, 11.064], [10.392, 4.69, 10.464], [7.482, 1.972, 13.687], [3.714, 2.532, 13.101], [8.926, 6.031, 8.072], [8.643, 1.626, 9.009], [3.774, 10.405, 6.787], [7.195, 3.169, 14.906], [9.237, 6.752, 13.206], [4.245, 7.67, 8.018], [7.83, 5.786, 5.706], [5.038, 8.812, 10.1], [1.404, 4.589, 6.57], [6.918, 5.085, 18.242], [8.745, 0.249, 9.925], [8.938, 6.659, 6.561], [8.978, 0.225, 6.789], [6.015, 2.648, 15.903], [2.813, 1.052, 8.868], [2.117, 7.953, 13.943], [2.299, 2.233, 9.821], [4.341, 0.506, 11.506], [3.731, 8.314, 14.082], [7.88, 7.576, 13.501], [8.029, 9.513, 7.347], [4.904, 9.738, 22.856], [9.993, 1.725, 26.1], [4.745, 9.558, 24.999], [1.246, 8.119, 26.523], [6.494, 1.723, 26.1], [2.936, 3.318, 22.219], [9.993, 6.974, 26.098], [3.056, 8.431, 21.369], [2.995, 8.442, 24.706], [8.243, 9.561, 25.002], [2.994, 6.971, 26.096], [4.603, 4.304, 22.976], [1.24, 5.678, 26.465], [1.244, 4.308, 24.997], [10.176, 5.205, 22.103], [8.239, 5.681, 26.472], [3.027, 10.506, 22.197], [6.401, 3.421, 21.324], [8.245, 2.873, 26.526], [8.297, 7.688, 18.487], [6.494, 3.194, 24.71], [2.678, 3.01, 20.263], [8.245, 8.122, 26.526], [4.743, 8.119, 26.524], [8.242, 4.311, 25.0], [8.16, 9.88, 16.799], [6.198, 8.42, 22.032], [6.444, 1.656, 22.428], [1.26, 1.688, 16.137], [2.994, 3.191, 24.705], [4.742, 2.87, 26.524], [6.665, 6.871, 19.095], [8.239, 0.432, 26.474], [9.982, 0.472, 24.515], [5.235, 7.273, 17.786], [8.249, 1.928, 23.066], [1.246, 2.87, 26.524], [2.989, 0.467, 24.514], [2.878, 6.847, 22.474], [0.743, 6.997, 22.463], [5.008, 6.912, 22.605], [10.601, 7.318, 18.824], [1.24, 4.299, 22.942], [3.879, 4.229, 18.233], [1.295, 9.618, 22.951], [1.244, 9.558, 24.998], [9.992, 8.446, 24.711], [6.489, 0.47, 24.514], [1.24, 0.428, 26.467], [4.744, 4.308, 24.997], [2.99, 5.717, 24.513], [2.908, 5.384, 21.18], [9.954, 10.703, 21.29], [6.494, 6.971, 26.099], [6.488, 5.72, 24.512], [2.288, 4.796, 19.232], [10.023, 6.123, 17.312], [1.699, 1.702, 22.502], [4.744, 0.428, 26.47], [9.956, 3.275, 21.21], [6.495, 8.444, 24.711], [9.721, 8.172, 20.487], [9.981, 5.721, 24.513], [6.38, 5.154, 22.367], [10.119, 1.749, 22.471], [9.993, 3.195, 24.711], [2.994, 1.722, 26.097], [10.087, 8.799, 22.234], [4.743, 5.677, 26.469], [4.32, 1.772, 22.194], [7.04, 6.512, 21.082], [8.097, 8.993, 22.778], [1.308, 1.271, 18.656], [3.692, 1.406, 15.548], [9.398, 1.585, 18.239], [4.64, 7.064, 14.557], [0.556, 4.396, 15.613], [5.922, 8.652, 20.092], [6.652, 0.749, 20.74], [9.526, 0.836, 15.672], [3.765, 0.729, 17.806], [9.054, 3.95, 18.827], [10.459, 7.634, 12.504], [2.077, 6.744, 18.694], [1.462, 1.503, 10.991], [8.313, 4.825, 22.88], [1.945, 5.8, 10.661], [3.09, 0.317, 20.274], [4.205, 8.51, 12.478], [5.93, 6.174, 12.519], [10.472, 5.609, 20.137], [9.849, 6.199, 14.576], [3.526, 8.792, 18.853], [8.386, 10.101, 19.263], [4.843, 2.127, 19.466], [5.065, 5.222, 16.375], [0.692, 9.22, 18.386], [1.407, 4.121, 13.197], [0.949, 3.79, 18.15], [3.176, 4.092, 15.099], [8.404, 7.677, 16.005], [10.238, 10.246, 10.372]]}, "run_times": ["melt and quench of 2 cells with the learned potential PET-MAD, 64 runs (174 atoms): 2,699 to 5,147 s each on 4 vCPUs (AMD EPYC, Intel Xeon).", "r²SCAN relaxation, 128 runs (174 atoms): 419 to 4,135 s each on 16 vCPUs (AMD EPYC, Intel Xeon).", "a step, with no result as it stopped with an error, 8 runs: 7 to 9 s each on 16 vCPUs (AMD EPYC, Intel Xeon)."]}